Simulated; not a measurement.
{"formula": "YUPo4", "space_group": "Imm2", "property": "band gap", "method": {"name": "HSE06, without phonons or spin–orbit coupling", "program": "dft", "known_error": "In our tests HSE06 left no gap in two magnets that are measured to have one of about 1 eV or more."}, "notes": ["The calculation keeps the crystal's symmetry, so it could miss a gap that needs orbitals or charges to order, or atoms to pair.", "The remaining notes are on the crystal's structure and ground state.", "Nearly all the compounds of Po from which the hull is built are copies of like elements' compounds, so a missing competing phase is likelier than usual.", "A partly filled 5f shell has several states in r²SCAN, and a calculation can end in one that is up to 0.1 eV per atom above the lowest, with another gap and another ranking of the magnetic orders. In our tests, r²SCAN's volumes for metals with moments on uranium ran from 4% too small to 7% too large.", "DFT can miss strong correlation in the 5f bands of uranium, so the real states at the Fermi level may be quite different.", "r²SCAN+rVV10 can give a metal moments that are too large, or that the real one lacks, and can choose the wrong order."], "caution": "The crystal's structure or ground state is in some doubt; see the notes after the results.", "values": {"band_gap_eV": 0.0}, "structure": {"cell": {"a": 4.318, "b": 6.361, "c": 14.596}, "sites": [["Y", "2a", 0, 0, 0], ["U", "2a", 0, 0, 0.2778], ["Po", "2b", 0, 0.5, 0.3456], ["Po", "2b", 0, 0.5, 0.937], ["Po", "4d", 0, 0.2515, 0.6417]], "relaxed_in": "r²SCAN+rVV10", "starting_structure": "a guess, made by putting other elements into another crystal's structure, with its cell estimated from like compounds, by learned potentials and a fit to DFT's volumes"}, "ground_state": {"method": "r²SCAN+rVV10", "program": "dft", "energy_above_hull_meV_per_atom": 13, "band_gap_eV": 0.0, "band_gap_with_spin_orbit_eV": 0.0, "magnetic_order": "antiferromagnetic"}, "notes_on_the_results": {"notes": ["The remaining notes are on the crystal's structure and ground state.", "The ground state's moments on uranium are the spins alone, without the orbital moments that spin–orbit coupling brings. The real moments on uranium, and their order, may be quite different, and in many such metals they vanish."]}, "run_times": {"this_property": ["HSE06 single point with band energies, 2 runs (12 atoms, 50 k-points, bands at 9 k-points, spin-polarised): 13 to 17 min each on 32 vCPUs (Intel Xeon).", "PBEsol+U single point, 3 runs (12 atoms, 8 k-points, spin-polarised): 32 to 79 s each on 4 vCPUs (Intel Xeon), summing to 2.8 min.", "PBEsol+U search for the lowest filling of the orbitals (12 atoms, 8 k-points, spin-polarised, light settings): 1.7 min on 4 vCPUs (Intel Xeon).", "Together these used 16 vCPU-hours."]}}